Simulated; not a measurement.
{"property": "XPS core-level shifts at a defect", "host": "wurtzite GaN", "formula": "GaN", "space_group": "P6_3mc", "defect": "an interstitial Ru", "symbol": "Ru_i(+2)", "charge": 2, "series": ["Core-level shifts of Ru in wurtzite GaN", "Core-level shifts of the host's atoms around an interstitial guest in wurtzite GaN"], "method": "Every value is calculated by DFT, and not measured, in the plane-wave PAW program VASP 6.6.1. The cell has 156 sites, on a lattice from r²SCAN in our DFT code, with one mean-value k-point, a cutoff of 410 eV, a finer grid for the density than usual and the PAW files Ga_d_GW, N and Ru_pv. The start is the lowest state of this charge in an earlier search of many sites, shapes and spins, in r²SCAN and HSE06. Its relaxation is in the meta-GGA r²SCAN, as a closed shell. That state's bonds, charges and core levels are used to choose at most three atoms, within 5.5 Å of the defect. On that structure, r²SCAN, the screened hybrid HSE06 and the GGA PBEsol give each one's binding energy as the difference of two total energies (ΔSCF), without and with a whole core hole. Its electron leaves the cell, the valence electrons relax, and the atoms and the other core electrons are held. The hole has no spin, and there is no spin–orbit coupling. Such an energy holds a constant of the PAW file, so only its shift is given, from a reference in the same supercell. Our own code aligns each cell with the perfect one by its far atoms' core levels, and takes out the potential of a charged defect's images, as Kumagai and Oba's point charges (Phys. Rev. B 89, 195205) in the crystal's calculated static permittivity. Bader charges are from critic2, with the smooth valence density summed in the whole density's basins, so they can differ from all-electron ones. The warm-ups start from neutral atoms' density, which in a charged cell draws a harmless warning from VASP's mixer (BRMIX).", "definitions": "A positive shift is to a higher binding energy. It's that between two peaks of one sample, with one Fermi level, in the limit of few defects. A defect that moves the Fermi level also moves all the peaks together, which isn't counted. A charged defect's own potential is counted, with no screening by free carriers or by a nearby defect of the other sign. The initial-state part is from the Kohn–Sham core level in the ground state, and the screening part is the rest, which is negative where the electrons screen the hole better than at the reference. The final state is the one that an SCF with a closed shell reached, and there are no satellites, widths or intensities. Few atoms lie beside a dilute defect, so a shift doesn't show that its peak could be seen. A small v is a vacancy.", "lab_check": "This method missed its lab check, whose mark was a mean miss of 25%. On 36 shifts of a host's atom with one or two known bonds changed, r²SCAN's mean miss was 0.63 eV, or 56% of the measured shifts' mean size (59% in HSE06 and 52% in PBEsol). Of the 34 that were measured at 0.3 eV or more, it gave 33 the right sign and 1 almost no shift, but it gave the smaller shift of Si–H in silicon the wrong sign. All are lines of O, C, Si, Ge or As, so no metal's line was checked, and none was measured at a lone defect in a bulk crystal. They are of the same bond at a surface, at an interface or in a film, where its strain, screening and charge differ. Our shift was too large in 13 of the 14 where our defect was charged (mostly O–H), and too small in 15 of the 22 where it was neutral. On 6 shifts between two forms of a guest, mostly in heavily doped or implanted samples, r²SCAN's mean miss was 2.55 eV (89%), with every sign right. Most of that miss is from two shifts in SiO₂ between forms of opposite charge, which it made about 2.5 times too large.", "known_error": "In our tests in r²SCAN, a cell about twice as large moved 35 shifts at 16 charged defects by a mean 0.02 eV (1.5% of their mean size) and at most 0.08, and 12 shifts at 6 neutral ones by a mean 0.04 eV (6%) and at most 0.15, at a deep defect in silicon. A cutoff of 600 eV with harder PAW files for the light elements moved 20 shifts by a mean 0.01 eV (0.7%). Like atoms' core levels in the perfect cells differ by up to 0.04 eV, and mostly by under 0.01, so a shift of under 0.1 eV means little. Searching 47 defects again, with three times the random moves, found a state that was over 0.1 eV lower at 5 of their 154 stable charges (3%), all in oxides.", "notes": ["A list of an atom's neighbours stops at twelve or fourteen, and may skip mere contacts, so more atoms can lie within its range of lengths."], "lines": [{"line": "Ru 3d", "atom": "Ru1", "which": "the defect's own Ru", "neighbours_in_r²SCAN": "6 N at 2.21 to 2.25 Å and 6 Ga at 2.30 to 2.73 Å", "Bader_charge_in_r²SCAN_e": 0.65, "against": "the line of Ru_Ga(+1) in the same crystal", "shift_eV": {"r²SCAN": -0.74, "HSE06": -0.84, "PBEsol": -0.59}, "agreement_between_methods": "The three methods agree on the sign. They span 0.25 eV, or 35% of their mean size.", "parts_in_r²SCAN_eV": {"initial_state": -0.82, "screening": 0.08}, "alignment_and_images_included_in_r²SCAN_eV": 0.41, "reference_sites_in_r²SCAN": [{"neighbours": "4 N at 1.95 to 1.99 Å", "Bader_charge_e": 1.24}]}, {"line": "Ga 2p", "atom": "Ga8", "which": "the Ga whose bonds the defect changes most, or one of several such, which is on or near a site of its own, 2.3 Å from the nearest part of the defect", "neighbours_in_r²SCAN": "4 N at 1.82 to 2.09 Å and 1 Ru at 2.30 Å", "Bader_charge_in_r²SCAN_e": 1.56, "against": "the line of Ga in the perfect crystal", "shift_eV": {"r²SCAN": 1.33, "HSE06": 1.42, "PBEsol": 1.26}, "agreement_between_methods": "The three methods agree on the sign. They span 0.16 eV, or 12% of their mean size.", "parts_in_r²SCAN_eV": {"initial_state": 1.49, "screening": -0.16}, "alignment_and_images_included_in_r²SCAN_eV": 0.76, "reference_sites_in_r²SCAN": [{"neighbours": "4 N at 1.95 Å", "Bader_charge_e": 1.61}]}, {"line": "N 1s", "atom": "N6", "which": "the N whose bonds the defect changes most, or one of several such, which is on or near a site of its own, 2.2 Å from the nearest part of the defect", "neighbours_in_r²SCAN": "4 Ga at 1.98 to 2.06 Å and 1 Ru at 2.25 Å", "Bader_charge_in_r²SCAN_e": -1.55, "against": "the line of N in the perfect crystal", "shift_eV": {"r²SCAN": 1.14, "HSE06": 1.23, "PBEsol": 1.13}, "agreement_between_methods": "The three methods agree on the sign. They span 0.10 eV, or 9% of their mean size.", "parts_in_r²SCAN_eV": {"initial_state": 1.41, "screening": -0.27}, "alignment_and_images_included_in_r²SCAN_eV": 0.76, "reference_sites_in_r²SCAN": [{"neighbours": "4 Ga at 1.95 Å", "Bader_charge_e": -1.61}]}], "structure_in_r²SCAN": {"shape": "One Ru lies between the sites, with 6 N at 2.21 to 2.25 Å and 6 Ga at 2.30 to 2.73 Å.", "largest_force_eV_per_Å": 0.02, "nearest_and_most_shifted_atoms": {"columns": "atom, x, y and z (Å from the defect's middle), Bader charge (e), and initial-state shift (eV; Ga 2p, N 1s and Ru 3d) from its own site in the perfect crystal, or for one of the defect's own atoms from its reference", "rows": ["Ru1 0.000 0.000 0.000 +0.65 -0.82", "N2 0.002 1.826 1.236 -1.58 +1.27", "N3 -1.586 -0.916 1.233 -1.58 +1.28", "N4 1.588 -0.914 1.236 -1.58 +1.28", "N5 0.000 -1.821 -1.314 -1.55 +1.40", "N6 -1.581 0.913 -1.313 -1.55 +1.41", "N7 1.583 0.914 -1.313 -1.55 +1.41", "Ga8 0.000 2.141 -0.830 +1.56 +1.49", "Ga9 1.856 -1.068 -0.830 +1.56 +1.49", "Ga10 -1.856 -1.071 -0.831 +1.57 +1.49", "Ga11 0.003 -1.910 1.940 +1.61 +0.90", "Ga12 -1.656 0.955 1.940 +1.61 +0.90", "Ga13 1.660 0.957 1.946 +1.61 +0.90", "Ga14 -0.005 -3.690 -0.684 +1.62 +0.70", "Ga15 -3.203 1.849 -0.683 +1.62 +0.72", "Ga16 3.206 1.846 -0.684 +1.62 +0.70"]}, "references": {"Ru_Ga(+1)": "One Ru lies on a 4-fold site of Ga, with 4 N at 1.95 to 1.99 Å."}, "primitive_cell_Å": ["3.1839 0.0000 0.0000", "-1.5920 2.7574 0.0000", "0.0000 0.0000 5.1846"], "supercell_matrix": [[3, -1, 1], [-2, -3, 2], [1, -2, -2]], "nearest_image_Å": 12.6}, "run_times": ["r²SCAN relaxation in VASP, with core levels and a triplet's single point, 2 runs (156 to 157 atoms): 1,014 to 1,717 s each on 16 vCPUs (AMD EPYC).", "r²SCAN relaxation of the perfect cell in VASP, with core levels (156 atoms): 701 s on 16 vCPUs (AMD EPYC).", "r²SCAN single point in VASP, and its Bader charges in critic2, 3 runs (156 to 157 atoms): 605 to 808 s each on 16 vCPUs (AMD EPYC).", "r²SCAN single points without a core hole and with each, in VASP, from a semilocal warm-up, 4 runs (156 to 157 atoms): 970 to 2,151 s each on 16 vCPUs (AMD EPYC).", "HSE06 single point without a core hole, in VASP, from a semilocal warm-up, 3 runs (156 to 157 atoms): 2,613 to 3,077 s each on 16 vCPUs (AMD EPYC).", "HSE06 single point with a core hole, in VASP, from a semilocal warm-up, 6 runs (156 to 157 atoms): 1,786 to 3,629 s each on 16 vCPUs (AMD EPYC, Intel Xeon).", "PBEsol single points without a core hole and with each, in VASP, from a semilocal warm-up, 4 runs (156 to 157 atoms): 486 to 2,024 s each on 16 vCPUs (AMD EPYC).", "PBEsol single point without a core hole, in VASP, from a semilocal warm-up (156 atoms): 181 s on 16 vCPUs (Intel Xeon)."]}